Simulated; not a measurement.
{"formula": "LaHg", "space_group": "Pm-3m", "property": "surface energy and work function", "of": {"face": "(1 1 1)", "termination": "half a plane of Hg, with La at 1.12 Å beneath it as cut"}, "method": {"name": "r²SCAN on a slab", "program": "dft", "known_error": "In our r²SCAN tests on four faces of Fe and Ni, work functions were 0.25 to 1.0 eV too low, and Fe's mean surface energy matched measurement; other magnets' are untested."}, "notes": ["The slab was started in the crystal's magnetic order, and no other was tried at the face.", "The surface stress is rough: in our test on one face of a metal, it went from 0.8 to 1.9 N/m with the mesh and the thickness.", "The cut leaves half of one plane on each side, and a face that ends in a whole plane can have very different values.", "The cut breaks 22.8 La–Hg (3.37 Å) and 11.4 La–La (3.90 Å) bonds per nm², for the two new faces together.", "The slab is bare and stoichiometric. A learned potential (PET-OMat) chose its cut and starting positions, from which r²SCAN relaxed it. A reconstruction may have been missed, and no other thickness was tried.", "The values leave out spin–orbit coupling."], "caution": "The crystal's structure or ground state is in some doubt; see the notes after the results.", "values": {"surface_energy_J_per_m2": 0.87, "work_function_eV": 3.03, "tensile_surface_stress_averaged_over_directions_N_per_m": 1.1, "outer_atoms_move_out_from_slab_middle_A": {"Hg": -0.36}}, "structure": {"cell": {"a": 3.896}, "sites": [["La", "1a", 0, 0, 0], ["Hg", "1b", 0.5, 0.5, 0.5]], "relaxed_in": "r²SCAN", "starting_structure": "a measured one from the Crystallography Open Database", "slab": {"atoms": 28, "thickness_A": 15.7, "surface_cell": {"a": 5.51, "b": 9.54, "gamma": 90.0}}}, "ground_state": {"method": "r²SCAN", "program": "dft", "energy_above_hull_meV_per_atom": 0, "magnetic_order": "ferromagnetic"}, "notes_on_the_results": {"notes": ["Another cut of this face gives 0.88 J/m², as the mean of its two sides.", "The remaining notes are on the crystal's structure and ground state.", "DFT often gives a metal weak moments that the real one lacks, so this one's may not be real."]}, "run_times": {"this_property": ["The learned potential PET-OMat, first guess at the structure, which DFT may not use (2 atoms): 7 s on 4 vCPUs (AMD EPYC).", "The learned potential PET-OMat, screening and relaxations of candidate slabs, 3 runs (at most 96 atoms): from 25 s (1 face) to 51 s (8 faces) on 16 vCPUs (AMD EPYC), summing to 1.7 min.", "r²SCAN relaxation in a fixed cell, 5 runs (spin-polarised, cell with vacuum): from 50 s (8 atoms, 100 k-points, 3 steps) to 4.5 min (28 atoms, 28 k-points, 4 steps) on 16 vCPUs (Intel Xeon), summing to 8.3 min.", "r²SCAN single point, 4 runs (spin-polarised, cell with vacuum): from 32 s (12 atoms, 140 k-points) to 2.2 min (28 atoms, 60 k-points) on 16 vCPUs, summing to 5.0 min.", "r²SCAN single point, 6 runs (spin-polarised): from 29 s (2 atoms, 3,332 k-points) to 3.1 min (4 atoms, 1,740 k-points) on 4 vCPUs (Intel Xeon), summing to 10 min.", "Together these used 4.7 vCPU-hours.", "These runs were for 5 cuts of its faces together."]}}